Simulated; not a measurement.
{"formula": "K4Er3ScO8", "space_group": "R-3m", "property": "point defect", "of": {"defect": "K vacancy", "site": ["K", "3a", 0, 0, 0]}, "method": {"name": "DD-RSH-CAM supercell at one k-point, with the atoms held where r²SCAN left them after a search in PBEsol, and corrected for its size", "program": "VASP 6.6.1, with our DFT code for the band gap and the permittivities, and pydefect 0.10.1 for the correction"}, "notes": ["VASP then ran DD-RSH-CAM on two of the defect's structures and on the perfect cell, with the atoms held. Those are the states that were stable in r²SCAN or might become so, and the hybrid hasn't tested any other charge. The valence-band top is the perfect cell's highest level, moved by r²SCAN's step from its k-point to the true top, and the gap of 7.3 eV is DD-RSH-CAM's by our DFT code. The 4f electrons of Er are held in the core, so any band edge, level or trapping that they would bring is left out. DD-RSH-CAM's share of exact exchange falls from 100% at short range to 29% at long range, which is the inverse of the crystal's electronic permittivity, and is half way between at 0.3 Å.", "In our tests on nine oxides of Zn, Cd or main-group metals, DD-RSH-CAM's gap was always wider than the measured one, by 0.7 eV on average. So this gap may be too wide, and levels may lie nearer one edge or both than is given.", "The remaining notes are on the crystal's structure and ground state.", "Er is calculated as trivalent, with its 4f electrons held in the core, so their moment and levels are left out. Its PAW file is pslibrary's, regenerated with an added f projector that was set by agreement with VASP.", "The gap in r²SCAN is usually too narrow, but the 4f levels that are left out, above all Pr's and Tb's, can really lie inside a wide gap, and make the real one narrower still."], "caution": "Some of these results are doubtful; see the notes after them.", "values": {"host_band_gap_eV": 7.31, "stable_charges": [0, -1], "further_charges_may_be_stable": true, "transition_levels": [{"charges": "0/-1", "above_valence_band_eV": 1.79, "below_conduction_band_eV": 5.52}]}, "structure": {"cell": {"a": 6.724, "c": 18.493}, "sites": [["K", "3a", 0, 0, 0], ["K", "9e", 0.5, 0, 0], ["Er", "9d", 0.5, 0, 0.5], ["Sc", "3b", 0, 0, 0.5], ["O", "6c", 0, 0, 0.2285], ["O", "18h", 0.1617, 0.8383, 0.5607]], "relaxed_in": "r²SCAN", "starting_structure": "a calculated one from the Alexandria database"}, "ground_state": {"method": "r²SCAN", "program": "our DFT code", "energy_above_hull_meV_per_atom": 11, "magnetic_order_without_4f_moments": "none"}, "notes_on_the_results": {"notes": ["Charges from +1 to −1 were calculated, in a supercell of 64 atoms whose images lie 9.9 Å apart. There, at one mean-value k-point, away from Γ, VASP relaxed seven defect structures with PBEsol, and then, with r²SCAN, the best at each charge that the defect held. A relaxation stops, often at its first step in the second functional, once it is predicted to gain under 4 meV more in the first or 8 meV in the second, and that gain is counted. One that runs out of steps may have up to 50 meV left. The size correction (after Kumagai and Oba) uses a static permittivity of 8.7 to 18.5 by axis. Of two sites it is on the one that is lowest at a charge of −1, by 0.31 eV in PBEsol. Its other charges were started only there, and on another site its levels may differ.", "As the Fermi level rises through the gap, the defect's charge goes from 0 to −1. (0/−1) lies 1.79 eV above the valence-band top and 5.52 eV below the conduction-band bottom. No positive state was found to be stable in the gap (but no starting structure put a second hole into the first one's distortion).", "Counting from the valence-band top, the study from r²SCAN's energies, in HSE06's gap of 5.5 eV, has (0/−1) at 0.93 eV. That puts (0/−1) 4.57 eV below HSE06's conduction-band bottom. That study's energy at a charge of 0 isn't plain r²SCAN's, whose self-interaction tends to spread a carrier. The trapped hole's energy is taken from its orbital, as calculated in the same structure without that carrier.", "At a charge of −1, its 6 nearest O (at first 2.80 Å away) move about 0.05 Å outwards, and its 6 nearest K (at first 3.36 Å away) move about 0.15 Å inwards. At a charge of 0, with one unpaired electron and 85% of the atoms' spin on two O, its 6 nearest O (at first 2.80 Å away) move about 0.05 Å outwards, and its 6 nearest K (at first 3.36 Å away) move about 0.1 Å inwards.", "At a charge of 0, DD-RSH-CAM leaves a force of 0.8 eV/Å, net of any in the perfect cell, on an atom, so that state might gain up to some tenths of an eV by relaxing. With self-interaction taken out, the study in r²SCAN traps a hole 0.93 eV from the valence-band top, at a charge of 0. Methods can differ by half an eV or more on such a carrier, even on one structure."], "on_the_method": {"known_error": "This sort of defect wasn't checked systematically, but donors' levels deeper than 0.1 eV were 0.4 eV from measured ones on average, and anion vacancies' 0.2 eV."}}, "run_times": {"this_property": ["Our DFT code, r²SCAN DFPT permittivity and Born charges with their ground state (16 atoms, 50 k-points, 72-point k-mesh for the field's response in a reduced basis): 2.5 min on 16 vCPUs (Intel Xeon).", "Our DFT code, RPA@r²SCAN dielectric matrix at one q-point with its ground state (16 atoms, 4 k-points, 1,007 empty bands, 150 eV screening cutoff): 19 s on 16 vCPUs (Intel Xeon).", "Our DFT code, DD-RSH-CAM single point (16 atoms, 25 k-points): 25 s on 16 vCPUs (Intel Xeon).", "Our DFT code, DD-RSH-CAM's screened stand-in single point with band energies (16 atoms, 25 k-points, bands at 1 k-point): 61 s on 16 vCPUs (Intel Xeon).", "Our DFT code, r²SCAN single point (16 atoms, 50 k-points): 3 s on 4 vCPUs (AMD EPYC).", "Our DFT code, HSE06 single point with band energies (16 atoms, 25 k-points, bands at 1 k-point): 52 s on 16 vCPUs (Intel Xeon).", "Our DFT code, r²SCAN single point with band energies (16 atoms, 108 k-points, bands at 4 k-points): 19 s on 4 vCPUs (Intel Xeon).", "Our DFT code, r²SCAN DFPT Γ-point phonons, permittivity and Born charges with their ground state (16 atoms, 50 k-points, 72-point k-mesh for the field's response in a reduced basis): 8.0 min on 16 vCPUs (Intel Xeon).", "pydefect, finite-size charge corrections, 10 runs: 2 to 3 s each on 4 vCPUs, summing to 27 s.", "Its runs, timed or not, include those on the perfect crystal, and the semilocal search for the defect's structures."]}}